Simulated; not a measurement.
{"formula": "Sr2GaBi4", "space_group": "I4/mmm", "property": "relaxed structure and formation energy", "method": {"name": "r²SCAN+rVV10", "program": "our DFT code"}, "notes": ["A learned potential took the relaxation's first steps, and DFT finished it. No distortion of lower symmetry was looked for, except any that an order of spins or orbitals brings, so the crystal may be unstable against one.", "The hull is built from a list of measured and predicted phases of these elements, in the same method. Most of those were relaxed by a learned potential and then loosely by DFT, which in a few left the potential's cell as it was.", "Without spin–orbit coupling, which lowers free atoms of Tl, Pb, Bi and Po, the cohesive energy is too high.", "The states at the Fermi level are averaged over about 0.1 eV.", "Our list of phases has no other structure of this formula, so none was compared."], "structure": {"cell": {"a": 6.715, "c": 10.187}, "sites": [["Sr", "4c", 0, 0.5, 0], ["Ga", "2a", 0, 0, 0], ["Bi", "8f", 0.25, 0.25, 0.25]], "relaxed_in": "r²SCAN+rVV10", "before_relaxation": {"source": "a calculated one from the Alexandria database", "space_group": "I4/mmm", "cell": {"a": 6.798, "c": 10.314}, "sites": [["Sr", "4c", 0, 0.5, 0], ["Ga", "2a", 0, 0, 0], ["Bi", "8f", 0.25, 0.25, 0.25]]}}, "values": {"formation_energy_eV_per_atom": -0.529, "energy_above_hull_meV_per_atom": 103, "cohesive_energy_eV_per_atom": 2.97, "band_gap_eV": 0.0, "states_at_fermi_level_per_eV_per_atom": 0.35, "unenhanced_sommerfeld_coefficient_mJ_per_K2_per_mol_of_atoms": 0.83, "density_g_per_cm3": 7.81, "volume_Å3_per_atom": 32.81, "magnetic_order": "none", "formation_energy_with_spin_orbit_eV_per_atom": -0.54, "band_gap_with_spin_orbit_eV": 0.0, "states_at_fermi_level_with_spin_orbit_per_eV_per_atom": 0.4, "dimensions_of_bonding": 3, "is_polar": false, "nearest_neighbours_Å": {"Bi–Bi": 3.36, "Sr–Ga": 3.36}, "neighbours": {"Sr": "2 Ga at 3.36 Å and 8 Bi at 3.48 Å", "Ga": "4 Sr at 3.36 Å and 8 Bi at 3.48 Å [cuboctahedron]", "Bi": "4 Bi at 3.36 Å, 4 Sr at 3.48 Å and 2 Ga at 3.48 Å"}, "lowest_mixture_of_other_formulas": [{"formula": "SrBi2", "space_group": "P2_1/m", "share_of_atoms": 0.75, "formation_energy_eV_per_atom": -0.726, "structure_is_by_analogy": true}, {"formula": "SrGa4", "space_group": "I4/mmm", "share_of_atoms": 0.179, "formation_energy_eV_per_atom": -0.492, "structure_is_from": "the Materials Project"}, {"formula": "Bi", "share_of_atoms": 0.071}], "energy_above_that_mixture_meV_per_atom": 103}, "notes_on_the_results": {"notes": ["The values with spin–orbit coupling rest on a further run, with no atom moved. All the others leave it out. In our tests on six compounds, our DFT code and VASP differed by 0.01 eV per atom on average in the coupling's effect on the formation energy. The coupling's change in the states at the Fermi level is only rough, above all near a band's edge, since its tetrahedra aren't corrected for the bands' curvature.", "The formation energy is relative to fcc Sr (ferromagnetic in r²SCAN+rVV10, unlike the real metal; the moments lower that metal by about 8 meV per Sr atom), α-Ga and rhombohedral Bi.", "No moments survive from a start with parallel spins."], "on_the_method": {"known_error": "On compounds with a large volume per atom in our tests, it missed measured formation enthalpies by 0.06 eV per atom and volumes by 1.7% on average. Its competing phases and elements may have used any of our builds. Put on one zero, their energies agreed within 0.13 meV per atom in nine of ten, but about one magnetic run in fifty ended in another state."}}, "run_times": {"relaxation_and_ground_state": ["The learned potential PET-MAD, first guess at the structure, which DFT may not use (7 atoms): 18 s on 4 vCPUs (Intel Xeon).", "Our DFT code, r²SCAN+rVV10 single point, 4 runs (7 atoms): from 9 s (75 k-points, spin-polarised) to 14 s (432 k-points) on 4 vCPUs (AMD EPYC), summing to 43 s.", "Our DFT code, r²SCAN+rVV10 relaxation (7 atoms, 200 k-points, 5 steps): 9 s on 16 vCPUs (AMD EPYC).", "Our DFT code, r²SCAN+rVV10 single point with band energies (7 atoms, 200 k-points, bands at 106 k-points): 10 s on 16 vCPUs (AMD EPYC).", "Our DFT code, r²SCAN+rVV10 single point with density of states (7 atoms, 75 k-points, 600-point k-mesh for the density of states): 17 s on 4 vCPUs (AMD EPYC).", "Our DFT code, r²SCAN+rVV10+SOC single point with density of states (7 atoms, 75 k-points, 600-point k-mesh for the density of states): 16 s on 16 vCPUs (AMD EPYC).", "Together these used 15 vCPU-minutes."]}}